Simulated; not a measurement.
{"formula": "LiErGe", "space_group": "P-62m", "property": "phonon-limited electrical resistivity", "method": {"name": "An attempt at harmonic phonons and their coupling to the electrons by linear response in r²SCAN, without spin–orbit coupling, and then at the Boltzmann equation, whose result our own script scales to the converged plasma energy", "program": "our DFT code"}, "notes": ["Our DFT code relaxed the crystal again in r²SCAN, where its volume is the same. Linear response gave its harmonic phonons and their coupling to the electrons, on a mesh that stands for a supercell 13 Å wide. The electrons' smearing of 0.4 eV, with which the phonons were calculated, can hide a weak charge-density wave. For the sums over the Fermi surface, the phonons and their coupling were interpolated onto a much denser mesh.", "The 4f moments of Er, which would scatter the carriers too, are left out.", "The remaining notes are on the crystal's structure and ground state.", "Er is calculated as trivalent, with its 4f electrons held in the core, so their moment and levels are left out. Its PAW file is pslibrary's, regenerated with an added f projector that was set by agreement with VASP."], "caution": "Some of these results are doubtful; see the notes after them.", "values": {"resistivity_300K_microohm_cm": null}, "structure": {"cell": {"a": 6.989, "c": 4.195}, "sites": [["Li", "3f", 0.2332, 0, 0], ["Er", "3g", 0.5763, 0, 0.5], ["Ge", "1b", 0, 0, 0.5], ["Ge", "2c", "1/3", "2/3", 0]], "relaxed_in": "r²SCAN", "starting_structure": "a calculated one from the Materials Project"}, "ground_state": {"method": "r²SCAN", "program": "our DFT code", "energy_above_hull_meV_per_atom": 0, "magnetic_order_without_4f_moments": "none"}, "notes_on_the_results": {"notes": ["No value is given. It is a semimetal or a poor metal, with a plasma energy of 0.9 eV in r²SCAN, whose few carriers depend too much on the functional and the mesh.", "The run's numbers follow all the same. They may be far off.", "By the Boltzmann equation, phonons give a perfect crystal 89.8 μΩ cm at 300 K, as the inverse of its mean conductivity. It is 174 in the plane of a and b, and 45.6 along c.", "Carriers, in r²SCAN: a plasma energy of 0.85 eV, 0.04 states per eV per atom at the Fermi level, and a root mean square speed of 0.39 × 10⁶ m/s. The plasma energy is a root mean square over directions. It is 0.621 in the plane of a and b, and 1.18 along c.", "Scattering: λ = 0.06, and λ_tr = 0.06 with each collision counted by how much it turns the current. Half of λ_tr comes from phonons under 16.9 meV. The lifetime, by Drude's formula, is 75.4 fs.", "In μΩ cm, the resistivity is 1207 λ_tr over the square of the plasma energy in eV, times 0.96 for how fully 300 K excites the phonons, and times 1.00 for the rest: the current favours the states that scatter least, and the bands change within kT of the Fermi level. With only the temperature and the phonons' excitation changed, as in Ziman's formula, it rises by 0.359% per K at 300 K, and falls to 15.5 μΩ cm at 77 K, where that formula errs high. Half of the resistivity at 77 K comes from phonons under 10.8 meV.", "The mean free path, weighted by the current, is 32.9 nm. A square wire 8 nm wide along c, the best of three directions at right angles, would have 128 μΩ cm, if its walls scatter every electron diffusely. Wires in other directions may differ: in our two tests on cubic metals, they gave up to 7% more in NiAl, and about twice as much in ReO₃.", "By Drude's formula, the resistivity is scaled from the plasma energy on the Fermi surface's mesh to the converged one. The mean free path isn't scaled, and its change with the mesh isn't given. With an eighth of the points on the mesh for the Fermi surface, the resistivity comes out 7% lower, and changes by up to 8% along single directions, and the wire's differs by 3%. That is usually mostly the coarser mesh's own error, and no error bar. The full mesh's density of states is within 3% of the converged one. The phonons' own mesh wasn't refined. At q = (0, 0, 0.5) and q = (0.5, 0, 0.5) in the reciprocal axes of the cell that is given, where a distortion would double the primitive cell, the phonons are merely interpolated, so an instability there could be missed.", "The remaining notes are on the crystal's structure and ground state.", "Learned potentials relaxed some other structures of this formula and put them higher, and DFT didn't calculate them, so one may still be lower.", "The ground state's bands, in r²SCAN, touch or overlap only slightly, and that functional can close a real gap."], "on_the_method": {"known_error": "In our tests it gave 0.35 to 1.6 times the measured resistivities of 37 compounds, and typically 0.85 times, but no crystal in those tests has 4f moments. Those runs had passed the checks that this one failed."}}, "run_times": {"this_property": ["Our DFT code, r²SCAN single point, 2 runs (9 atoms): 15 s (96 k-points) and 35 s (588 k-points) on 4 vCPUs (Intel Xeon).", "Our DFT code, r²SCAN relaxation (9 atoms, 243 k-points, 2 steps): 21 s on 4 vCPUs (Intel Xeon).", "Our DFT code, r²SCAN DFPT electron–phonon coupling with its ground state, Boltzmann resistivity and Eliashberg equations (9 atoms, 324 k-points, 12-point q-mesh, 6,144-point fine k- and q-mesh): 46 min on 60 vCPUs (Intel Xeon).", "Together these used 47 vCPU-hours."]}}